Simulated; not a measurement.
{"formula": "Ba2YF7", "space_group": "P2_1/c", "property": "relaxed structure and formation energy", "method": {"name": "r²SCAN", "program": "dft", "known_error": "On oxides and halides in our tests, it missed measured formation enthalpies by 0.07 eV per atom and volumes by 1% on average. Its competing phases and elements may have used any of our builds. Put on one zero, their energies agreed within 0.13 meV per atom in nine of ten, but about one magnetic run in fifty ended in another state."}, "notes": ["A learned potential took the relaxation's first steps, and DFT finished it. No distortion of lower symmetry was looked for, except any that an order of spins or orbitals brings, so the crystal may be unstable against one.", "The hull is built from a list of measured and predicted phases of these elements, in the same method. Most of those were relaxed by a learned potential and then loosely by DFT, which in a few left the potential's cell as it was.", "In our tests the cohesive energies of 22 transition metals missed by 0.4 eV per atom on average, and a compound carries its elements' errors in proportion.", "A label such as Ba1 counts that element's sites, in the structure's order.", "The formation energy is relative to bcc Ba, hcp Y (ferromagnetic in r²SCAN, unlike the real metal; the moments lower that metal by about 40 meV per Y atom) and F₂ molecules.", "The relaxed crystal is itself among the listed phases, one from the Materials Project.", "The gap of a halide in r²SCAN is typically 25 to 35% too narrow, by our tests."], "structure": {"cell": {"a": 5.78, "b": 13.051, "c": 8.791, "beta": 90.62}, "sites": [["Ba", "4e", 0.24, 0.0632, 0.3263], ["Ba", "4e", 0.2385, 0.7215, 0.4419], ["Y", "4e", 0.2777, 0.124, 0.7905], ["F", "4e", 0.0185, 0.1041, 0.5965], ["F", "4e", 0.0179, 0.2475, 0.3099], ["F", "4e", 0.2057, 0.5414, 0.2869], ["F", "4e", 0.2131, 0.1415, 0.0358], ["F", "4e", 0.3755, 0.5737, 0.6271], ["F", "4e", 0.491, 0.1049, 0.5807], ["F", "4e", 0.4916, 0.2334, 0.3032]], "relaxed_in": "r²SCAN", "before_relaxation": {"source": "a calculated one from the Materials Project", "space_group": "P2_1/c", "cell": {"a": 5.788, "b": 13.088, "c": 8.818, "beta": 90.61}, "sites": [["Ba", "4e", 0.2399, 0.0635, 0.3261], ["Ba", "4e", 0.2397, 0.7215, 0.4423], ["Y", "4e", 0.2772, 0.1237, 0.7902], ["F", "4e", 0.0181, 0.1038, 0.5969], ["F", "4e", 0.0177, 0.2481, 0.3092], ["F", "4e", 0.2074, 0.5415, 0.2858], ["F", "4e", 0.2119, 0.1415, 0.0349], ["F", "4e", 0.3771, 0.5735, 0.6272], ["F", "4e", 0.49, 0.1048, 0.5808], ["F", "4e", 0.4905, 0.234, 0.3028]]}}, "values": {"formation_energy_eV_per_atom": -4.319, "energy_above_hull_meV_per_atom": 18, "cohesive_energy_eV_per_atom": 5.75, "band_gap_eV": 7.86, "gap_is_direct": true, "least_direct_gap_eV": 7.86, "density_g_per_cm3": 4.97, "volume_Å3_per_atom": 16.58, "magnetic_order": "none", "dimensions_of_bonding": 3, "is_polar": false, "nearest_neighbours_Å": {"Y–F": 2.2, "Ba–F": 2.63}, "neighbours": {"Ba1 and Ba2": "10 F (9 at 2.63 to 2.82 and 1 at 3.34 to 3.38 Å) [more F from 3.93 Å]", "Y": "7 F at 2.20 to 2.27 Å", "F1, F2, F6 and F7": "1 Y at 2.24 to 2.27 Å and 3 Ba at 2.66 to 2.80 Å", "F3 and F4": "1 Y at 2.20 Å and 3 Ba (2 at 2.72 to 2.82 and 1 at 3.34 to 3.38 Å)", "F5": "1 Y at 2.22 Å and 2 Ba at 2.63 and 2.64 Å"}, "shortest_distances_of_other_pairs_Å": {"Ba–Y": 3.85}, "lowest_mixture_of_other_formulas": [{"formula": "Ba4Y3F17", "space_group": "P1", "share_of_atoms": 0.8, "formation_energy_eV_per_atom": -4.376, "structure_is_from": "the Materials Project"}, {"formula": "BaF2", "space_group": "Fm-3m", "share_of_atoms": 0.2, "formation_energy_eV_per_atom": -4.183, "structure_is_from": "the Materials Project"}], "energy_above_that_mixture_meV_per_atom": 18}, "notes_on_the_results": {"notes": ["Through its 10 F, each Ba shares faces with 2 Ba and 1 Y, edges with 5 Ba and 3 Y, and corners with 3 Ba and 1 Y. Through its 7 F, Y shares faces with 2 Ba, edges with 6 Ba, and corners with 2 Ba.", "Learned potentials relaxed some other structures of this formula and put them higher, and DFT didn't calculate them, so one may still be lower. Of those with another symmetry than this one, the nearest is in space group C2/c, and is estimated to lie about 20 meV per atom higher.", "No moments survive from a start with parallel spins.", "The band gap is direct, at Γ."]}, "run_times": {"relaxation_and_ground_state": ["The learned potential PET-MAD, first guess at the structure, which DFT may not use (40 atoms): 16 s on 4 vCPUs (AMD EPYC).", "r²SCAN single point, 2 runs (40 atoms): 18 s (60 k-points) and 21 s (16 k-points, spin-polarised) on 16 vCPUs (AMD EPYC).", "r²SCAN relaxation (40 atoms, 16 k-points, 4 steps): 14 s on 16 vCPUs (AMD EPYC).", "r²SCAN single point with band energies, 2 runs (40 atoms, 16 k-points): 12 s (bands at 5 k-points) and 38 s (bands at 63 k-points) on 16 vCPUs (AMD EPYC).", "Together these used 29 vCPU-minutes."]}}